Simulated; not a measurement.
{"formula": "Ba5Cd2Sb4O2", "space_group": "C2/m", "property": "Mössbauer parameters", "of": {"nucleus": "121Sb"}, "method": {"name": "r²SCAN+rVV10", "program": "dft", "known_error": "In our tests its isomer shifts missed 16 measured ones by 0.5 mm/s on average, and its quadrupole couplings missed 83 measured ones of various elements, three of them Sb's, by 10% in the median."}, "notes": ["The parameters are for atoms at rest. Velocities are for the γ ray of 37.13 keV. The coupling is eQVzz, for the ground level's tabulated quadrupole moment Q of −543 mb (Stone, IAEA, INDC(NDS)-0833, 2021). A site's number counts its element's sites in the structure's order.", "The isomer shift is against InSb, from the density at the nucleus by a straight line that is fitted to the measured shifts of 16 sites. In our tests that line put InSb itself at +0.47 mm/s, and not at zero. How well it ranks similar crystals hasn't been tested.", "Spin–orbit coupling is left out, which can move the gradients at and beside Sb. In our tests it moved some heavy elements' by next to nothing, and Bi's in Bi₂Se₃ by over half."], "caution": "The crystal's structure or ground state is in some doubt; see the notes after the results.", "structure": {"cell": {"a": 17.197, "b": 4.945, "c": 12.218, "beta": 132.47}, "sites": [["Ba", "2a", 0, 0, 0], ["Ba", "4i", 0.0268, 0, 0.7043], ["Ba", "4i", 0.3021, 0, 0.6507], ["Cd", "4i", 0.2612, 0, 0.1239], ["Sb", "4i", 0.3649, 0, 0.0097], ["Sb", "4i", 0.3926, 0, 0.4348], ["O", "4i", 0.126, 0, 0.3062]], "relaxed_in": "r²SCAN+rVV10", "starting_structure": "a measured one from the Crystallography Open Database"}, "values": {"sites": {"Sb1": {"isomer_shift_mm_per_s": 0.85, "quadrupole_coupling_mm_per_s": -3.45, "Vzz_1e21_V_per_m2": 7.86, "asymmetry": 0.63, "Vzz_axis": "along b"}, "Sb2": {"isomer_shift_mm_per_s": 0.39, "quadrupole_coupling_mm_per_s": -17.51, "Vzz_1e21_V_per_m2": 39.9, "asymmetry": 0.73, "Vzz_axis": "towards a neighbouring Sb"}}, "mean_isomer_shift_mm_per_s": 0.62}, "ground_state": {"method": "r²SCAN+rVV10", "program": "dft", "energy_above_hull_meV_per_atom": 0, "magnetic_order": "none"}, "notes_on_the_results": {"notes": ["By Löwdin's projections, Sb1's valence shell holds 1.60 s and 4.18 p electrons, of which the p orbital along the axis of Vzz holds 1.35 electrons, and the two across it 1.41 each on average; Sb2's valence shell holds 1.58 s and 3.79 p electrons, of which the p orbital along the axis of Vzz holds 0.96 electrons, and the two across it 1.42 each on average. These counts move charge from anions to cations, so they compare only between sites with like neighbours, and to about 0.03 electron. In our tests such counts followed large changes of a gradient, but not always those of about 10%. In a few test crystals an s electron was worth about −19 mm/s of shift, and a p electron +1.", "The remaining notes are on the crystal's structure and ground state.", "In r²SCAN+rVV10, a gap as narrow as this crystal's is often half the real one, or less."]}, "run_times": {"this_property": ["r²SCAN+rVV10 single point with electric field gradients (13 atoms, 120 k-points): 17 s on 16 vCPUs (AMD EPYC).", "r²SCAN+rVV10 single point (13 atoms, 120 k-points): 15 s on 16 vCPUs (AMD EPYC).", "Together these used 8.5 vCPU-minutes."]}}